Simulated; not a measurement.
{"formula": "CaS", "space_group": "Fm-3m", "property": "relaxed structure and ground state", "method": {"name": "vdW-DF-cx", "program": "VASP 6.6.1", "in_general": "The crystal is relaxed with density functional theory in VASP, a plane-wave PAW code, using vdW-DF-cx, a nonlocal van der Waals functional, with spin. DFT starts from a learned potential's guess (PET-MAD or PET-OMat) where that lies near the starting structure, and from the starting structure too where the guess goes far. A few collinear magnetic orders are tried wherever a moment survives, and the relaxation keeps the starting symmetry unless such an order lowers it. All this is at 0 K, for perfectly ordered crystals, without zero-point energy, spin–orbit coupling or a Hubbard U. VASP gives the energies, forces and stresses, and our own optimiser moves the atoms and the cell, with the stress corrected for the finite cutoff."}, "values": {"volume_Å3_per_atom": 22.47, "density_g_per_cm3": 2.67, "formation_energy_eV_per_atom": -2.298, "band_gap_eV": 2.27, "least_direct_gap_eV": 3.1, "magnetic_order": "none"}, "structure": {"cell": {"a": 5.644}, "sites": [["Ca", "4a", 0, 0, 0], ["S", "4b", 0.5, 0.5, 0.5]], "relaxed_in": "vdW-DF-cx", "starting_structure": "a measured one from the Crystallography Open Database", "before_relaxation": {"space_group": "Fm-3m", "cell": {"a": 5.69}, "sites": [["Ca", "4a", 0, 0, 0], ["S", "4b", 0.5, 0.5, 0.5]]}}, "measured": ["Measured at an unlisted temperature: a = 5.690 Å (Wyckoff, Crystal Structures, volume 1, 1963; COD 9008606). The relaxed volume is 2.4% smaller."], "notes_on_the_results": {"notes": ["Relaxed CaS: space group Fm-3m, 2 atoms in the primitive cell, 22.47 Å³ per atom, 2.67 g/cm³", "Neighbours: Ca has 6 S at 2.82 Å [CaS₆ octahedron]. S has 6 Ca at 2.82 Å. The shortest Ca–Ca distance is 3.99 Å.", "Formation energy: −2.298 eV per atom, from fcc Ca (space group Fm-3m) and orthorhombic S₈ (space group Fddd).", "Magnetism: no moments survive from a start with parallel spins.", "Band gap (vdW-DF-cx): 2.27 eV, indirect, from Γ to X. The least direct gap is 3.10 eV, at X."]}, "run_times": {"this_calculation": ["VASP, vdW-DF-cx single point, 2 runs (2 atoms): 9 s (432 k-points) and 15 s (5×5×5 k-mesh, spin-polarised, light settings) on 16 vCPUs.", "The learned potential PET-OMat, finite-difference Hessian to precondition DFT's relaxation (2 atoms): 8 s on 4 vCPUs (AMD EPYC).", "VASP, vdW-DF-cx relaxation (2 atoms, 5×5×5 k-mesh, 3 steps): 20 s on 16 vCPUs (AMD EPYC).", "VASP, vdW-DF-cx single point with band energies (2 atoms, 6×6×6 k-mesh, bands at 86 k-points): 26 s on 16 vCPUs (Intel Xeon).", "Together these used 19 vCPU-minutes."]}}